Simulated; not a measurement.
{"formula": "TiRuRhGa", "space_group": "F-43m", "property": "Raman spectrum", "method": {"name": "harmonic modes at Γ, from force constants by perturbation theory in r²SCAN", "program": "The DFT code, with our own scripts for the modes and their symmetries", "known_error": "In our tests on 8 metals, half of 23 measured Raman lines were met within 2.1%, but three were 13 to 15% off."}, "notes": ["The lines' areas aren't calculated.", "The k-points can move a metal's low modes far: in our tests a denser mesh raised one by half in one metal, and made a large imaginary one real in another."], "caution": "Some of these results are doubtful; see the notes after them.", "structure": {"cell": {"a": 6.054}, "sites": [["Ti", "4a", 0, 0, 0], ["Ru", "4c", 0.25, 0.25, 0.25], ["Rh", "4d", 0.75, 0.75, 0.75], ["Ga", "4b", 0.5, 0.5, 0.5]], "relaxed_in": "r²SCAN", "starting_structure": "a calculated one from the Alexandria database"}, "values": {"lines_allowed_by_symmetry": 3, "strongest_line_cm-1": null, "strongest_line_percent_of_area": null, "strongest_line_efficiency_1e-9_per_cm_per_sr": null, "total_efficiency_1e-9_per_cm_per_sr": null, "lines": [{"frequency_cm-1": 212, "symmetry": "T2", "kinetic_energy_and_motion": "Ga 75%, Rh 20%"}, {"frequency_cm-1": 230, "symmetry": "T2", "kinetic_energy_and_motion": "Ru 51%, Rh 45%"}, {"frequency_cm-1": 246, "symmetry": "T2", "kinetic_energy_and_motion": "Ti 83%"}], "optical_modes_by_where_symmetry_allows_them": {"Raman and infrared": "3T2"}}, "ground_state": {"method": "r²SCAN", "program": "dft", "energy_above_hull_meV_per_atom": 0, "magnetic_order": "none"}, "notes_on_the_results": {"notes": ["In r²SCAN the crystal has no gap, so any laser would be in resonance.", "A separate calculation of its harmonic spectrum, by frozen waves, found no imaginary mode at its own wavevectors."]}, "run_times": {"this_property": ["r²SCAN DFPT Γ-point phonons with their ground state (4 atoms, 15×15×15 k-mesh): 2.9 min on 16 vCPUs (Intel Xeon)."]}}